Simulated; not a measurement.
{"subject": "Segregation of P in place of Ru to the Σ5 (310)[001] symmetric tilt boundary of RuAl (CsCl type)", "series": ["Guests in place of Ru at the Σ5 (310)[001] symmetric tilt boundary of RuAl (CsCl type), in which the guest changes", "P in place of Ru at the grain boundaries of RuAl (CsCl type), in which the boundary changes"], "method": "Plane-wave PAW r²SCAN, at a cutoff of 450 eV, with no spin–orbit coupling, zero-point energy or entropy. The periodic cell has 156 sites and one guest for every 0.84 nm² of the boundary, 8.9 Å from its images. Its size is fixed, and its second boundary, whose atoms are held, is 12.5 Å away. The learned potential PET-MAD proposed forms at the boundary from 50 starts. r²SCAN relaxed 4 of those forms, mostly the likeliest to be lowest. The perfect crystal, in a cell of 128 sites, was searched likewise. Throughout, the perfect crystal included, the guest replaces one Ru atom. It may prefer another sort of site, which isn't compared here. A guest beside a vacancy wasn't tried, and a large one may lie lower there. Relaxations ran to 0.015 eV/Å, looser than the program's default, on 4 k-points with a Gaussian smearing of 0.25 eV. Each energy is a single point on 26 k-points, at a smearing of 0.15 eV, with a search for lower electronic states, extrapolated to no smearing. In those the program solves a few k-points and interpolates to the rest, which isn't its default, and the search's trials take a coarser mesh. The other cells' meshes are about as dense. The other methods are such single points on r²SCAN's lowest structures, scaled to their own volume of RuAl: PBEsol (360 eV, lengths × 0.9975) and RPBE (360 eV, lengths × 1.0131). Neighbours are an element's atoms up to 1.25 times as far as its nearest. A segregation energy is a form's energy less that of the guest's lowest form in the perfect crystal, so a negative one means that the boundary binds it. The perfect crystal's lowest form was also relaxed in r²SCAN in a cell of 432 sites. That changes its lowest energy by -0.10 eV in r²SCAN, and the segregation energies count from there. PBEsol and RPBE take r²SCAN's change. Whether the guest would dissolve or precipitate isn't tested.", "known_errors": "In our tests on 6 cases in conducting compounds, twice the area moved the lowest segregation energy by 0.03 eV on average (3% of the mean size, and at most 0.05 eV), and the change in the work of separation by 0.02 eV on average (2% of the mean size, and at most 0.03 eV). Harder searches on other potentials found a form over 0.05 eV lower, in the bulk or at the boundary, in 1 of 20 random cases, and on the faces in 1 of 20. The wider cells were of NiAl, RuAl and TiN, the searches were in those, ZrN and TaN, and neither had a silicide or an antisite. ", "lab_check": "Too few measurements could be compared to pass or fail our segregation energies in conducting compounds. Against the only one, a loosely measured free energy in NiAl, r²SCAN bound the guest too strongly, by 438% of the measured size.", "clean_boundary": {"method": "r²SCAN", "crystal": "CsCl type", "sigma": 5, "disorientation_deg": 36.87, "energy_J_m2": 1.424, "excess_volume_A": 0.25, "work_of_separation_J_m2": 3.66, "roomiest_hole_radius_A": 2.05, "roomiest_hole_radius_in_the_bulk_A": 1.67, "repeat_in_coincidence_cells": 1, "found_by": "A search of 759 trials on interatomic potentials, ranked by the learned PET-MAD, varied the grains' slide, the boundary's number of atoms and its repeat, at the crystal's composition. r²SCAN relaxed the lowest candidates, and this is the lowest of those that ended soundly, or the simplest that ties with it."}, "in_the_perfect_crystal": [{"form": "in place of Ru", "r²SCAN": {"site_without_the_guest": {"neighbours": "8 Al at a mean 2.58 Å and 6 Ru at a mean 2.98 Å", "Voronoi_volume_A3": 13.3}, "guest_to_neighbours_A": {"Al": [2.57, 2.65, 2.66, 2.7, 2.73, 2.78, 2.79, 2.87], "Ru": [2.71, 2.78, 2.8, 3.04, 3.06, 3.12]}, "guest_Voronoi_volume_A3": 14.4, "largest_move_of_the_host_A": 0.19, "guest_Bader_charge_e": -1.28}}], "at_the_boundary": [{"form": "in place of Ru, 0.4 Å from the plane (the roomiest site)", "such_places_per_nm2": 3.55, "r²SCAN": {"site_without_the_guest": {"neighbours": "3 Al at a mean 2.52 Å and 6 Ru at a mean 2.77 Å", "Voronoi_volume_A3": 15.1}, "guest_off_that_site_A": 0.88, "guest_to_neighbours_A": {"Ru": [2.27, 2.27, 2.37, 2.37], "Al": [2.37, 2.51]}, "guest_Voronoi_volume_A3": 14.0, "largest_move_of_the_host_A": 0.27, "guest_Bader_charge_e": -0.8, "segregation_energy_eV": -2.29}}, {"form": "off its site, on the plane, with one Ru site left empty 3.3 Å away", "such_places_per_nm2": 3.55, "r²SCAN": {"site_without_the_guest": {"neighbours": "8 Al at a mean 2.58 Å and 7 Ru at a mean 3.12 Å", "Voronoi_volume_A3": 13.7}, "guest_off_that_site_A": 3.3, "guest_to_neighbours_A": {"Ru": [2.21, 2.21, 2.23, 2.23], "Al": [2.51, 2.51, 2.91, 2.91]}, "guest_Voronoi_volume_A3": 12.6, "largest_move_of_the_host_A": 0.9, "guest_Bader_charge_e": -0.46, "segregation_energy_eV": -0.76}}, {"form": "in place of Ru, 0.5 Å from the plane", "such_places_per_nm2": 3.55, "r²SCAN": {"site_without_the_guest": {"neighbours": "8 Al at a mean 2.77 Å and 7 Ru at a mean 3.01 Å", "Voronoi_volume_A3": 14.9}, "guest_off_that_site_A": 0.87, "guest_to_neighbours_A": {"Ru": [2.27, 2.33, 2.33], "Al": [2.57, 2.58, 2.73, 2.74]}, "guest_Voronoi_volume_A3": 14.9, "largest_move_of_the_host_A": 0.25, "guest_Bader_charge_e": -0.7, "segregation_energy_eV": -0.46}}], "lowest_form": {"segregation_energy_eV": {"r²SCAN": -2.29, "PBEsol": -2.23, "RPBE": -2.17}, "agreement": "The methods agree on the sign. In r²SCAN, PBEsol and RPBE the boundary binds the guest. They span 0.12 eV, or 5% of the largest."}, "cohesion": {"method": "The cell is parted at the weakest cut that was found for the clean boundary (others may be as weak) by 13 Å of vacuum, with a dipole correction, and relaxed. The change in the work of separation is the guest's energy on the faces less that in its lowest form at the boundary (Rice and Wang's measure), so a positive one strengthens it and a negative one embrittles it. This is ideal brittle parting, with no plasticity, and it matters only as far as the guest gathers there. r²SCAN relaxed 1 of the potential's forms on the faces.", "lab_check": "Too few measurements could be compared to pass or fail our changes to cohesion in conducting compounds. r²SCAN had the right sign for 0 of 2 guests that mechanical tests find to strengthen NiAl's boundaries, or for 2 of 2 with the guest left where the cut finds it. No other compound was checked.", "doubts": ["Some of these results are doubtful; see the notes after them."], "with_the_guest_in_its_lowest_form_on_or_just_under_either_face": {"form": "in place of Ru, 0.3 Å beneath the outermost plane of a face that ends in Ru", "r²SCAN": {"site_without_the_guest": {"neighbours": "6 Ru at a mean 2.68 Å and 2 Al at a mean 2.99 Å"}, "guest_off_that_site_A": 0.39, "guest_to_neighbours_A": {"Ru": [2.32, 2.32, 2.39, 2.39], "Al": [2.77, 3.14]}, "largest_move_of_the_host_A": 0.15, "guest_Bader_charge_e": -0.36, "change_in_work_function_eV": -0.03, "segregation_energy_eV": -4.04}, "change_in_work_of_separation_eV_per_guest": {"r²SCAN": -1.74, "PBEsol": -1.64, "RPBE": -1.54}, "at_this_coverage": {"r²SCAN": {"J_m2": -0.33, "percent_of_the_clean_work": -9.0}}, "agreement": "The methods agree on the sign. In r²SCAN, PBEsol and RPBE it lowers the work of separation of the boundary. They span 0.20 eV, or 11% of the largest."}, "with_the_guest_left_where_that_cut_finds_it": "the same form", "notes_on_the_results": {"doubts": ["In r²SCAN, PBEsol and RPBE, on the faces, the cell without the guest is magnetic, and the guest can change its moments."]}}, "structure": {"about": "The lowest form at the boundary, relaxed in r²SCAN, in Å, from the guest outwards. The boundary is normal to z.", "cell": [[8.949, 0.0, 0.0], [0.0, 9.433, 0.0], [0.0, 0.0, 25.033]], "atoms": "P 0.00 0.00 0.00; Ru 1.51 1.11 1.28; Ru -1.51 1.11 1.28; Ru -1.51 -1.81 0.22; Ru 1.51 -1.81 0.22; Al 0.00 -1.34 -1.96; Al 0.00 -0.72 2.41; Al 0.00 2.95 0.39; Al 0.00 1.59 -2.71; Ru 3.22 0.65 -0.76; Ru -3.22 0.65 -0.76; Al 0.00 -3.40 1.62; Al 2.97 -0.74 2.26; Al -2.97 -0.74 2.26; Al -2.97 -1.46 -1.89; Al 2.97 -1.46 -1.89; Al 0.00 2.21 3.21; Ru -1.52 -0.29 -3.62; Ru 1.52 -0.29 -3.62; Ru -1.52 3.39 -1.57; Ru 1.52 3.40 -1.57; Al 0.00 -4.00 -0.91; Al 3.01 2.97 0.47; Al -3.01 2.97 0.47; Ru -1.51 0.33 4.14; Ru 1.51 0.33 4.14; Ru 1.50 -2.51 3.33; Ru -1.50 -2.51 3.33; Ru 1.48 -3.19 -2.71; Ru -1.48 -3.19 -2.71; Al 2.96 1.70 -2.92; Al -2.96 1.70 -2.92; Ru -4.47 -1.67 0.23; Ru -1.49 4.05 2.15; Ru 1.49 4.05 2.15; Ru 4.47 1.10 1.43; Al 3.01 -3.41 1.62; Al -3.01 -3.41 1.62; Al 2.97 2.23 3.27; Al -2.97 2.23 3.27; Al 0.00 -2.18 -4.61; Al 2.99 -4.04 -0.93; Al -2.99 -4.04 -0.93; Al 0.00 -1.50 5.19; Ru 1.46 2.54 -4.63; Ru -1.46 2.54 -4.63; Al 0.00 0.61 -5.52; Al 0.00 4.34 -3.57; Ru -4.47 -0.26 -3.49; Ru 4.47 3.31 -1.58; Al 3.00 -2.18 -4.60; Al -3.00 -2.18 -4.60; Al 0.00 -4.44 4.17; Ru 4.47 0.32 4.13; Ru 4.47 -2.50 3.34; Al 0.00 1.26 6.01; Ru 4.47 -3.22 -2.71; Al 2.98 -1.51 5.19; Al -2.98 -1.50 5.19; Ru 1.48 3.17 5.11; Ru -1.48 3.17 5.12; Al 2.99 0.62 -5.53; Al -3.00 0.62 -5.53; Al 2.97 4.35 -3.61; Al -2.97 4.35 -3.61; Ru 4.47 4.06 2.20; Ru 1.50 -1.26 -6.48; Ru -1.50 -1.26 -6.48; Al 2.97 -4.43 4.18; Al -2.98 -4.43 4.18; Al 2.98 1.26 6.02; Al -2.99 1.26 6.02; Ru 4.47 2.56 -4.67; Ru 1.49 -4.10 -5.49; Ru -1.49 -4.10 -5.49; Ru 1.49 -3.42 6.07; Ru -1.49 -3.42 6.07; Ru 1.49 -0.56 7.04; Ru -1.49 -0.56 7.04; Al 0.00 3.49 -6.53; Ru 4.47 3.17 5.13; Ru 1.49 1.57 -7.41; Ru -1.49 1.57 -7.41; Ru 4.47 -1.25 -6.46; Al 2.96 3.49 -6.52; Al -2.97 3.49 -6.52; Al 0.00 -3.18 -7.35; Al 0.00 4.17 7.02; Ru 4.47 -4.11 -5.50; Ru 4.47 -3.42 6.06; Al 0.00 -2.48 7.93; Ru 1.49 2.25 7.88; Ru -1.49 2.25 7.88; Ru 4.47 -0.56 7.05; Al 0.00 -0.28 -8.36; Al 2.98 -3.18 -7.35; Al -2.99 -3.18 -7.35; Al 2.98 4.17 7.02; Al -2.98 4.17 7.02; Ru 4.47 1.58 -7.42; Al 2.98 -2.48 7.93; Al -2.98 -2.48 7.93; Al 2.98 -0.28 -8.36; Al -2.99 -0.28 -8.36; Al 0.00 0.48 8.93; Ru 4.47 2.25 7.88; Al 2.98 0.48 8.93; Al -2.98 0.48 8.93; Ru 1.49 -2.22 -9.21; Ru -1.49 -2.22 -9.21; Al 0.00 2.49 -9.28; Ru 1.49 4.41 -8.41; Ru -1.49 4.41 -8.41; Ru 1.49 -1.39 9.81; Ru -1.49 -1.39 9.81; Al 2.98 2.50 -9.28; Al -2.98 2.49 -9.28; Ru 1.49 -4.34 8.99; Ru -1.49 -4.34 8.99; Al 0.00 3.14 9.64; Ru 4.47 -2.22 -9.21; Ru 1.49 0.63 -10.35; Ru -1.49 0.63 -10.35; Ru 4.47 4.40 -8.40; Al 2.98 3.14 9.64; Al -2.98 3.14 9.64; Ru 4.47 -1.39 9.81; Ru 4.47 -4.34 8.98; Al 0.00 -1.35 -10.93; Al 0.00 -4.01 -10.27; Al 0.00 -3.14 10.63; Ru 1.49 1.49 10.98; Ru -1.49 1.49 10.98; Ru 4.47 0.63 -10.35; Al 2.98 -1.35 -10.93; Al -2.99 -1.35 -10.93; Al 2.98 -4.01 -10.26; Al -2.99 -4.01 -10.26; Al 2.98 -3.14 10.63; Al -2.99 -3.14 10.63; Al 0.00 -0.55 11.58; Ru 1.49 3.59 -11.20; Ru -1.49 3.59 -11.20; Ru 4.47 1.49 10.98; Al 2.98 -0.55 11.58; Al -2.99 -0.55 11.58; Al 0.00 1.76 -12.03; Al 2.98 1.76 -12.03; Al -2.99 1.76 -12.03; Ru 0.00 4.20 11.84; Ru 4.47 3.59 -11.20; Ru 1.49 -3.08 -12.28; Ru -1.49 -3.08 -12.28; Ru 2.98 4.20 11.84; Ru -2.99 4.20 11.84; Ru 4.47 -3.08 -12.28"}, "run_times": ["relaxations with the learned potential PET-MAD, which propose the guest's sites, 3 runs (128 to 156 atoms): 65 to 301 s each on 16 vCPUs (AMD EPYC).", "r²SCAN relaxation, 11 runs (128 to 156 atoms): 60 to 665 s each on 8 vCPUs (AMD EPYC).", "r²SCAN single point, with a search for lower electronic states, in the DFT code, 2 runs (128 atoms): 162 to 281 s each on 16 vCPUs (AMD EPYC).", "PBEsol stresses of the perfect crystal, for its lattice, in the DFT code (2 atoms): 5 s on 16 vCPUs (AMD EPYC).", "PBEsol single point, with a search for lower electronic states, in the DFT code, 5 runs (128 to 156 atoms): 17 to 104 s each on one H200.", "RPBE stresses of the perfect crystal, for its lattice, in the DFT code (2 atoms): 5 s on 16 vCPUs (AMD EPYC).", "RPBE single point, with a search for lower electronic states, in the DFT code, 4 runs (128 to 156 atoms): 16 to 67 s each on one H200.", "RPBE single point, with a search for lower electronic states, in the DFT code, 2 runs (128 to 156 atoms): 20 to 21 s each on one H100.", "r²SCAN single point, with a search for lower electronic states, in the DFT code, 7 runs (128 to 156 atoms): 28 to 248 s each on one H200.", "r²SCAN relaxation, in which at least one calculation stopped for want of memory: 240 s on 8 vCPUs (AMD EPYC).", "r²SCAN relaxation (156 atoms): 448 s on 16 vCPUs (AMD EPYC).", "r²SCAN relaxation, 2 runs (156 atoms): 31 to 33 s each on one H200.", "r²SCAN relaxation, 2 runs (156 to 432 atoms): 22 to 25 s each on one H100.", "r²SCAN single point, with a search for lower electronic states, in the DFT code (156 atoms): 3,758 s on 32 vCPUs (AMD EPYC).", "PBEsol single point, with a search for lower electronic states, in the DFT code (156 atoms): 89 s on one H100.", "r²SCAN single point, with a search for lower electronic states, in the DFT code, 3 runs (128 to 432 atoms): 31 to 188 s each on one H100."]}